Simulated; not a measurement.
{"formula": "BiScS3", "space_group": "R3c", "property": "dielectric response", "method": {"name": "r²SCAN perturbation theory, at 0 K", "program": "dft", "known_error": "In our tests of r²SCAN on salts of Pb or Bi, without spin–orbit coupling, the static permittivity was typically 17% from the measured one and up to 68% (12 crystals), and no electronic permittivity under 10 was compared with a measurement."}, "notes": ["r²SCAN can greatly overstate the polar distortion of a salt of Pb or Bi, and the frequencies and the static permittivity may then be well off.", "The indices and the reflectance, at normal incidence, hold well below the gap and above the vibrations, and the polarisability is by Clausius and Mossotti's relation. A single permittivity is a mean over directions, and the single index and the reflectance follow from the mean electronic permittivity. The principal indices are listed lowest first, and the birefringence is their spread.", "Tensors have x along a and y in the plane of a and b, and a Born tensor is that of the atom at its site's listed position, with a row for each direction of the field.", "The listed frequencies are harmonic, at Γ and transverse, with each degenerate set given once. Stability away from Γ wasn't calculated.", "The static permittivity is for a cell that keeps its shape, so it leaves out any part from a piezoelectric strain.", "The remaining notes are on the crystal's structure and ground state.", "Without spin–orbit coupling, the gap in r²SCAN of a compound of Pb, Bi or Po can be far wider than the real one, as it is in PbTe and Bi₂Te₃.", "With spin–orbit coupling a gap in r²SCAN is usually too narrow, so it needn't be nearer the real one than the gap without."], "caution": "Some of these results are doubtful; see the notes after them.", "values": {"static_permittivity": 39.5, "electronic_permittivity": 9.25, "ionic_permittivity": 30.3, "refractive_index": 3.04, "principal_refractive_indices": [2.975, 3.073, 3.073], "birefringence": 0.099, "reflectance_below_the_gap": 0.255, "electronic_polarisability_Å3_per_formula_unit": 21.0, "static_permittivity_tensor": [[42.5, 0, 0], [0, 42.5, 0], [0, 0, 33.6]], "electronic_permittivity_tensor": [[9.45, 0, 0], [0, 9.45, 0], [0, 0, 8.85]], "born_charges_e": [{"site": "Bi", "mean": 5.26, "tensor": [[5.34, -0.99, 0], [0.99, 5.34, 0], [0, 0, 5.1]]}, {"site": "Sc", "mean": 4.34, "tensor": [[4.43, -0.05, 0], [0.05, 4.43, 0], [0, 0, 4.16]]}, {"site": "S", "mean": -3.2, "tensor": [[-2.9, -0.53, 1.35], [-0.21, -3.61, -0.31], [1.38, -0.55, -3.09]]}], "infrared_active_frequencies_cm-1": [50, 98, 110, 140, 162, 167, 173, 182, 235, 244, 271, 281, 281], "permittivity_that_each_adds": [9.52, 3.01, 0.9, 2.08, 0.79, 5.13, 3.69, 1.86, 0.2, 0.57, 0.81, 0.97, 0.76], "other_optical_frequencies_cm-1": [69, 162, 235, 285, 341], "highest_polar_longitudinal_frequency_cm-1": 354}, "structure": {"cell": {"a": 6.83, "c": 17.834}, "sites": [["Bi", "6a", 0, 0, 0], ["Sc", "6a", 0, 0, 0.1996], ["S", "18b", 0.0614, 0.3481, 0.2727]], "relaxed_in": "r²SCAN", "starting_structure": "a calculated one, made by putting other elements into a structure from the Materials Project or the Crystallography Open Database and relaxing it with the learned potential PET-OMat"}, "ground_state": {"method": "r²SCAN", "program": "dft", "energy_above_hull_meV_per_atom": 38, "magnetic_order": "none"}, "notes_on_the_results": {"notes": ["The k-mesh may be coarse for the vibrations. It wasn't refined further, since a small error in their forces would change the static permittivity by under 4%.", "Of the 30.3 that the ions add to the mean permittivity, 9.52 comes from the vibration at 50 cm⁻¹ (kinetic energy 82% Bi), 5.13 from that at 167 cm⁻¹ (72% S and 20% Sc) and 3.69 from that at 173 cm⁻¹ (62% S and 36% Sc). The polar vibrations' mean frequency, weighted by what each adds and taken over inverse squares, is 79 cm⁻¹.", "The lowest optical vibration's kinetic energy is 82% Bi, and the highest one's 100% S."]}, "run_times": {"this_property": ["r²SCAN DFPT Γ-point phonons, permittivity and Born charges with their ground state (10 atoms, 4×4×4 k-mesh, further k-points of its own for the field's response): 31 s on 16 vCPUs (AMD EPYC)."]}}